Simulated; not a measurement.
{"formula": "Eu5Re2O12", "space_group": "C2/m", "property": "Bader charges", "method": {"name": "r²SCAN, with Bader's analysis of the density", "program": "our DFT code", "known_error": "In our tests on over 100 crystals, our DFT code's and VASP's mean charges of an element differed by 0.01 e in the median, and by about 0.3 e at most, in perchlorates, where our DFT code's match a calculation with all the electrons."}, "notes": ["Sites are numbered by element in the order of the structure's list, and are given only where an element's atoms differ by 0.05 e or more.", "A Bader charge is not an oxidation state: in a salt it's usually smaller, and in an alloy it also counts how the atoms share the space.", "Our own script averages the atoms' charges, and gives any maximum of the density on a bond between two like atoms of a non-metal or metalloid to those atoms.", "Electrons between the atoms, as in an electride, count as an atom's unless the density has a maximum there.", "The values leave out spin–orbit coupling.", "The remaining notes are on the crystal's structure and ground state.", "r²SCAN can make the volume of a compound of divalent Eu 5% too small. It also binds trivalent Eu too weakly, by about 0.6 eV for each Eu atom beyond its usual error, in our test against measurement.", "r²SCAN can choose the wrong magnetic order in a metal."], "caution": "The crystal's structure or ground state is in some doubt; see the notes after the results.", "structure": {"cell": {"a": 12.701, "b": 5.738, "c": 7.794, "beta": 108.04}, "sites": [["Eu", "2a", 0, 0, 0], ["Eu", "4i", 0.3061, 0, 0.1372], ["Eu", "4i", 0.3154, 0, 0.6807], ["Re", "4h", 0, 0.2197, 0.5], ["O", "4i", 0.0018, 0, 0.6949], ["O", "4i", 0.4985, 0, 0.3349], ["O", "8j", 0.1554, 0.2513, 0.0772], ["O", "8j", 0.1545, 0.2485, 0.5745]], "relaxed_in": "r²SCAN", "starting_structure": "a guess, made by putting other elements into another crystal's structure, and relaxing or resizing it with learned potentials"}, "values": {"mean_charges_e": {"Eu": 1.97, "Re": 2.5, "O": -1.24}, "charges_of_unlike_sites_e": {"O1": -1.11, "O2": -1.23, "O3": -1.37, "O4": -1.17}, "mean_basin_volumes_Å3": {"Eu": 16.2, "Re": 9.9, "O": 14.1}}, "ground_state": {"method": "r²SCAN", "program": "our DFT code", "energy_above_hull_meV_per_atom": 0, "magnetic_order": "ferromagnetic"}, "notes_on_the_results": {"notes": ["The remaining notes are on the crystal's structure and ground state.", "Its Eu has a moment of about 6 μB, which marks it as trivalent, or nearly so. The real trivalent ion has no moment in its ground state, since its orbital moment, which is left out here, cancels its spin. r²SCAN also puts its one empty majority-spin 4f level at or just above the Fermi level, which closes any real gap or makes it far too narrow.", "r²SCAN puts europium's filled 4f states too high, which often closes a gap, and then makes its magnetic order unreliable. In that functional the crystal's electrons nearly fill whole bands, so the real one may well be a semiconductor."]}, "run_times": {"this_property": ["Our DFT code, r²SCAN single point with Bader charges (19 atoms, 336 k-points, spin-polarised): 82 s on 16 vCPUs (Intel Xeon)."]}}